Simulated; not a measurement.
{"formula": "KLiCu2Cl4", "space_group": "I222", "property": "spin–orbit splittings at the band edges", "method": {"name": "r²SCAN with spin–orbit coupling", "program": "dft", "known_error": "In our tests on 11 semiconductors with no atom heavier than tellurium, r²SCAN's split-off energies were typically 5% under the measured ones (in Carrier and Wei, arXiv:cond-mat/0403409), while its gaps are usually too narrow, and its spin splittings have had only one test against measurement (Sakano et al., arXiv:1205.3005)."}, "notes": ["The bands, and so the gap, were made self-consistent with spin–orbit coupling, with no atom moved.", "Coordinates of k are in the reciprocal axes of the conventional cell.", "The remaining notes are on the crystal's structure and ground state.", "r²SCAN binds monovalent Cu in halides too weakly against divalent Cu and the metal, by 0.3 to 0.5 eV for each Cu atom in our tests against measurement. So it makes the real CuCl, CuBr and CuI unstable, and halides with less Cu too stable.", "r²SCAN+rVV10 puts Cu's and Ag's filled d levels too high, so such a compound's gap is typically 1 to 2 eV too narrow, and can close."], "structure": {"cell": {"a": 6.387, "b": 7.233, "c": 7.816}, "sites": [["K", "2a", 0, 0, 0], ["Li", "2c", 0, 0, 0.5], ["Cu", "4j", 0, 0.5, 0.1632], ["Cl", "8k", 0.2298, 0.1762, 0.3261]], "relaxed_in": "r²SCAN+rVV10", "starting_structure": "a calculated one from the Alexandria database"}, "values": {"r²SCAN_gap_without_the_coupling_eV": 2.38, "r²SCAN_gap_with_the_coupling_eV": 2.38, "valence_top_at": "zone-boundary point k = (0, 0, 1)", "conduction_bottom_at": "Γ", "valence_spin_splitting_meV": 0, "valence_spin_splitting_coefficient_α_eV_Å": 0.06, "conduction_spin_splitting_meV": 0, "conduction_spin_splitting_coefficient_α_eV_Å": "under 0.05"}, "ground_state": {"method": "r²SCAN+rVV10", "program": "dft", "energy_above_hull_meV_per_atom": 32, "magnetic_order": "none"}, "notes_on_the_results": {"notes": ["Without the coupling, neither edge is a threefold level that lies clear of the other bands, so no split-off energy is given.", "Spins at the valence edge: the band's two branches lie within 1 meV of each other. Near the zone-boundary point k = (0, 0, 1) they part by 2αk, with a linear coefficient α of 0.06 eV Å along [0 1 0] and under 0.05 across it. The spins point towards the point or away from it, in a radial pattern, one way where k lies along [0 1 0] and the other way where it lies across that. Their component along any one axis makes up at most 85% of their squared length, with each direction of k weighted by its splitting squared. Rashba's pattern makes up 0% of the spins' squared length, with the same weights.", "Spins at the conduction edge: the band's two branches lie within 1 meV of each other. Near Γ they have no splitting that is linear in k, or one with a coefficient under 0.05 eV Å."]}, "run_times": {"this_property": ["r²SCAN single point, 2 runs (8 atoms): 9 s (4×4×4 k-mesh) and 18 s (6×6×6 k-mesh) on 4 vCPUs (Intel Xeon).", "r²SCAN single point with band energies, 3 runs (8 atoms, 4×4×4 k-mesh): from 10 s (bands at 16 k-points) to 15 s (bands at 70 k-points) on 4 vCPUs (Intel Xeon), summing to 35 s.", "r²SCAN+SOC single point with band energies (8 atoms, 4×4×4 k-mesh, with a search for the band edges over many further k-points): 23 s on 16 vCPUs (Intel Xeon).", "Together these used 10 vCPU-minutes."]}}